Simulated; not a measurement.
{"formula": "Sr2MnGeSe5", "space_group": "Cmc2_1", "property": "altermagnetism and spin splitting", "method": {"name": "r²SCAN+rVV10", "program": "dft", "known_error": "Its classing of a given order agreed with a second analysis for all 137 antiferromagnets in our tests, so it is as sure as the calculated order and structure."}, "notes": ["These values belong to the calculated collinear order, which may well not be the real one, and another order would have others.", "The remaining notes are on the crystal's structure and ground state.", "r²SCAN+rVV10 can give a metal moments that are too large, or that the real one lacks, and can choose the wrong order."], "caution": "Some of these results are doubtful; see the notes after them.", "structure": {"cell": {"a": 3.966, "b": 19.097, "c": 12.239}, "sites": [["Sr", "4a", 0, 0.1235, 0], ["Sr", "4a", 0, 0.1274, 0.3701], ["Mn", "4a", 0, 0.2224, 0.7218], ["Ge", "4a", 0, 0.4357, 0.1269], ["Se", "4a", 0, 0.0368, 0.7388], ["Se", "4a", 0, 0.2914, 0.3593], ["Se", "4a", 0, 0.3184, 0.069], ["Se", "4a", 0, 0.3525, 0.6865], ["Se", "4a", 0, 0.4954, 0.9603]], "relaxed_in": "r²SCAN+rVV10", "starting_structure": "a calculated one from the Alexandria database"}, "values": {"is_altermagnet": false, "largest_spin_moment_within_a_sphere_μB": 4.29, "best_other_order_less_best_altermagnet_meV_per_magnetic_atom": -2.7}, "ground_state": {"method": "r²SCAN+rVV10", "program": "dft", "energy_above_hull_meV_per_atom": 41, "magnetic_order": "antiferromagnetic", "kind_of_order_is_decided_in_this_method": false}, "notes_on_the_results": {"notes": ["In the calculated order, spins are parallel out to 8.60 Å, and opposed in all of the Mn–Mn pairs at 9.75 Å and in all at 10.47 Å. The real crystal's pattern can be another.", "It isn't an altermagnet, since a translation takes one spin's atoms to the other's, which makes the two spins' bands the same at every k-point. Of the orders that were searched, the best altermagnet lies within 4 meV per Mn of it, which is too close to rank. That compares the best order of each sort on the structure and k-points of the search's rougher runs, and so leaves out what each gains by relaxing.", "The remaining notes are on the crystal's structure and ground state.", "The magnetic order is undecided, since the lowest states are too close to rank with confidence.", "The ground state's bands, in r²SCAN+rVV10, touch or overlap only slightly, and that functional can close a real gap."]}}